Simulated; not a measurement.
{"formula": "Cs3CePu2Se6", "space_group": "C2/m", "property": "band gap", "method": {"name": "HSE06, without phonons or spin–orbit coupling", "program": "dft", "known_error": "We have no test on such magnets, and in our tests on four magnetic dioxides of actinides HSE06 missed the measured gap by 0.3 eV on average."}, "notes": ["The least direct gap is taken within one spin.", "HSE06 with spin–orbit coupling isn't set up here for magnets.", "Spin–orbit coupling, which is left out, splits a partly filled f shell, and may change this gap markedly.", "Coordinates of k are in the reciprocal axes of the conventional cell.", "The remaining notes are on the crystal's structure and ground state.", "r²SCAN leaves the 4f electron of trivalent Ce at the Fermi level, which can make an insulator a metal. A partly filled 4f shell has several states in r²SCAN, and a calculation can end in one that is up to 0.1 eV per atom above the lowest.", "A partly filled 5f shell has several states in r²SCAN, and a calculation can end in one that is up to 0.1 eV per atom above the lowest, with another gap and another ranking of the magnetic orders.", "r²SCAN puts the filled 5f levels of plutonium too high and the empty ones too low, so the real gap may be much wider than r²SCAN's.", "r²SCAN+rVV10 can choose the wrong magnetic order, or give one to a crystal that really has none."], "caution": "The crystal's structure or ground state is in some doubt; see the notes after the results.", "values": {"band_gap_eV": 2.24, "gap_type": "indirect", "valence_top_at": "Γ", "conduction_bottom_at": "zone-boundary point k = (0, 1, 0)", "least_direct_gap_eV": 2.52, "least_direct_gap_at": "zone-boundary point k = (0.5, 0.5, −0.5)", "band_gap_with_spin_orbit_eV": null}, "structure": {"cell": {"a": 7.516, "b": 13.152, "c": 8.664, "beta": 106.95}, "sites": [["Cs", "2a", 0, 0, 0], ["Cs", "4g", 0, 0.3344, 0], ["Ce", "2d", 0, 0.5, 0.5], ["Pu", "4h", 0, 0.167, 0.5], ["Se", "4i", 0.2247, 0, 0.6885], ["Se", "8j", 0.2317, 0.3315, 0.6895]], "relaxed_in": "r²SCAN+rVV10", "starting_structure": "a calculated one from the Alexandria database"}, "ground_state": {"method": "r²SCAN+rVV10", "program": "dft", "energy_above_hull_meV_per_atom": 2, "band_gap_eV": 0.33, "magnetic_order": "ferromagnetic", "kind_of_order_is_decided_in_this_method": false}, "notes_on_the_results": {"notes": ["Both edges belong to the majority spin.", "HSE06 was started in more than one way, since it can stay in whichever state of an open shell it begins with.", "The run that is given began from a filling of the orbitals that a search in PBEsol+U had found, with a U on the d or f orbitals in its semilocal first stage alone.", "It ends 0.6 meV per atom below the state that HSE06 reaches from r²SCAN+rVV10's moments alone, on the same structure.", "Its run allowed the orbitals less symmetry than the structure, which wasn't relaxed in that state.", "If they have broken that symmetry, a distortion would probably widen the gap, and an edge may lie at only some of the k-points that the structure makes equivalent.", "Another state of the electrons lies only 0.6 meV per atom above this one in HSE06, and has a gap of about 1.9 eV, so the result hangs on a very small difference in energy.", "The remaining notes are on the crystal's structure and ground state.", "The ground state's moments on plutonium are the spins alone, without the orbital moments that spin–orbit coupling brings. The real moments on plutonium, and their order, may be quite different, or they may vanish.", "The magnetic order is undecided, since the lowest states are too close to rank with confidence."]}, "run_times": {"this_property": ["HSE06 single point with band energies, 2 runs (12 atoms, 3×3×3 k-mesh, bands at 5 k-points, spin-polarised): 22 to 46 min each on 16 vCPUs (Intel Xeon).", "PBEsol+U single point, 2 runs (12 atoms, 8 k-points, spin-polarised): 28 s to 5.8 min each on 4 vCPUs (Intel Xeon).", "PBEsol+U search for the lowest filling of the orbitals (12 atoms, 8 k-points, spin-polarised, light settings): 7.5 min on 4 vCPUs (Intel Xeon).", "Together these used 19 vCPU-hours."]}}